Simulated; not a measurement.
{"reaction": "Ru(C6H6)(C4H6) → Ru(C4H6) + C6H6", "what": "Loss of C6H6 from (benzene)(butadiene)ruthenium as a neutral molecule, in the gas", "ligands": {"C6H6": "benzene", "C4H6": "butadiene"}, "about": "Each species is calculated as one uncharged molecule in vacuum, in its lowest form found, whatever its form in a real solid, liquid or vapour. Molecules are chosen to fill series, and some have never been made.", "series": ["Loss of C6H6 from Ru(C6H6)Z (Z neutral) as a neutral molecule, in the gas"], "method": {"program": "The DFT code, in Gaussian basis sets, with all electrons and scalar relativity (X2C).", "structures": "Shapes, conformers and spins were searched with the learned potential OrbMol-v2. The lowest few of each spin were then relaxed in PBE0-D3(BJ), which also gave the harmonic vibrations. That used x2c-TZVPPall on C and H, and the energies' basis on other atoms.", "energies": "Single points on those structures, each with a search for lower electronic states, in x2c-TZVPPall (quadruple zeta from K on) with added diffuse functions, and with no counterpoise correction. Open shells are unrestricted, and so is a singlet where that lowers it. Each species has the spin that is lowest in ωB97M-V, which is the main method. ωB97M(2) is a double hybrid. Its second-order term can fail badly for a partly filled d shell, above all in the first row.", "CCSD(T)": "On restricted Hartree–Fock orbitals, in x2c-TZVPPall, plus MP2's change on going to x2c-QZVPPall with added diffuse functions. Hf to Hg instead have cc-pwCVTZ-PP and cc-pwCVQZ-PP, with core potentials. The valence is correlated, with any shells just under it, and the rest is frozen. It isn't extrapolated to a complete basis.", "thermal_terms": "An ideal gas at 1 bar, of rigid rotors with PBE0-D3(BJ)'s unscaled harmonic vibrations. The entropy of modes under about 100 cm⁻¹ is damped by Grimme's formula. Only one conformer counts, so entropies and free energies of floppy molecules are rough. All the methods share these terms, and the spin–orbit shift.", "charges_and_bond_orders": "Intrinsic charges and spin populations come from the DFT code's own form of intrinsic atomic orbitals, and bond orders are Wiberg–Mayer indices in similar orbitals.", "spin_orbit_coupling": "Its shift is that of self-consistent two-component PBE0, in a triple-zeta basis with spin–orbit core potentials on heavy atoms. A light degenerate radical has its first-order lowering instead, and a free F, Cl or Br atom has its hydride's shift plus that lowering (an atom's from the DFT code's built-in PBE atom)."}, "check_against_measurements": "This reaction counts as unchecked, as the check had too few cases like it. On 25 measured binding enthalpies of neutral ligands (mostly CO on transition metals, and amines and ethers on group 13), ωB97M-V is off by a mean of 13 kJ/mol (12%), and misses the marks that were set beforehand.", "check_of_the_search": "Of 139 random reactions that were searched again, with 2.5 times the effort and other random starts, 0 of 263 species and 2 of 32 saddles came out over 4 kJ/mol lower. The largest fall in a barrier was 41 kJ/mol (13%). The reaction enthalpies moved by a mean of 0.1 kJ/mol (0.04%). That leaves out 1 whose repeat hadn't ended.", "doubts": ["Some of these results are doubtful; see the notes after them."], "products_less_reactants": {"enthalpy_at_298_K_kJ_per_mol": {"ωB97M-V": 293.9, "PBE0-D3(BJ)": 295.8, "r²SCAN-D4": 305.0, "ωB97M(2)": 351.5, "CCSD(T)": 328.9}, "agreement": "The 5 values agree on its sign. They span 58 kJ/mol, or 20% of ωB97M-V's.", "its_parts_kJ_per_mol": {"ωB97M-V electronic energy": 300.9, "spin–orbit shift": -0.5, "PBE0-D3(BJ) zero-point energy": -8.0, "heating to 298 K": 1.5}, "PBE0-D3(BJ)_entropy_at_298_K_J_per_mol_K": 175, "ωB97M-V_Gibbs_energy_at_1_bar_kJ_per_mol": {"298 K": 242, "500 K": 206, "700 K": 171}, "D3(BJ)_dispersion's_part_of_PBE0's_value_kJ_per_mol": 17.9}, "the_broken_bond_in_PBE0-D3(BJ)": {"ligand": "C6H6", "binds": "by 6 of its 6 possible donor atoms", "distances_Å": {"Ru–C": [2.189, 2.196, 2.197, 2.205, 2.22, 2.221]}, "sum_of_those_bonds'_orders": 1.88, "ligand's_intrinsic_charge_e": -0.18, "ligand's_Bader_charge_e": -0.19, "electronic_energy_to_part_the_unrelaxed_fragments_kJ_per_mol": 335, "their_relaxation_afterwards_kJ_per_mol": {"the rest": -19, "the ligand": -12}}, "ceilings_on_the_rate": {"method": "A rough ceiling, as no path was searched: the equilibrium constant, times the rate at which the two products would rejoin if every collision of hard spheres 5 Å across did so, and at most kT/h. A barrier to rejoining, a change of spin or the need to line up makes the real rate lower, perhaps by powers of ten. It's the forward rate alone, in the high-pressure limit, so a small molecule at a reactor's pressure can be far slower, and a surface far faster. The rates aren't checked against measurements, and an error of 10 kJ/mol changes one 8-fold at 300 °C. The methods share their entropies, whose error can be tenfold too, and isn't in the spread.", "200 °C": {"log10_of_the_rate_per_s": {"ωB97M-V": -13.5, "PBE0-D3(BJ)": -13.7, "r²SCAN-D4": -14.7, "ωB97M(2)": -19.9, "CCSD(T)": -17.4}, "spread_across_methods_in_powers_of_ten": 6.4, "in_ωB97M-V": {"set_by": "the products' parting", "ΔH_kJ_per_mol": 292, "log10_of_the_prefactor_of_exp(−ΔH/RT)_per_s": 18.7}}, "300 °C": {"log10_of_the_rate_per_s": {"ωB97M-V": -7.9, "PBE0-D3(BJ)": -8.1, "r²SCAN-D4": -8.9, "ωB97M(2)": -13.1, "CCSD(T)": -11.1}, "spread_across_methods_in_powers_of_ten": 5.2, "in_ωB97M-V": {"set_by": "the products' parting", "ΔH_kJ_per_mol": 290, "log10_of_the_prefactor_of_exp(−ΔH/RT)_per_s": 18.5}}, "400 °C": {"log10_of_the_rate_per_s": {"ωB97M-V": -4.0, "PBE0-D3(BJ)": -4.1, "r²SCAN-D4": -4.8, "ωB97M(2)": -8.4, "CCSD(T)": -6.7}, "spread_across_methods_in_powers_of_ten": 4.5, "in_ωB97M-V": {"set_by": "the products' parting", "ΔH_kJ_per_mol": 288, "log10_of_the_prefactor_of_exp(−ΔH/RT)_per_s": 18.4}}}, "species": [{"species": "Ru(C6H6)(C4H6)", "name": "(benzene)(butadiene)ruthenium", "formula": "C10H12Ru", "spin": "singlet", "spins_tried": ["singlet", "triplet"], "starts_relaxed": {"by the learned potential": 38, "by DFT, until clearly higher": 4}, "in_PBE0-D3(BJ)": {"bonds_to_the_centre": [{"ligand": "C6H6", "count": 1, "binds": "by 6 of its 6 possible donor atoms", "distances_Å": {"Ru–C": [2.189, 2.196, 2.197, 2.205, 2.22, 2.221]}, "sum_of_those_bonds'_orders": 1.88, "ligand's_intrinsic_charge_e": -0.18}, {"ligand": "C4H6", "count": 1, "binds": "by 4 of its 4 possible donor atoms", "distances_Å": {"Ru–C": [2.122, 2.123, 2.15, 2.15]}, "sum_of_those_bonds'_orders": 2.01, "ligand's_intrinsic_charge_e": -0.43}], "angles_degrees": {"C4H6–Ru–C6H6": [174]}, "centre's_charge_e": {"intrinsic": 0.61, "Bader": 0.64}, "dipole_moment_D": 2.1, "highest_filled_level_eV": -5.4, "orbital_gap_eV": 5.15, "zero_point_energy_kJ_per_mol": 501.7, "entropy_at_298_K_J_per_mol_K": 399, "strongest_harmonic_infrared_bands_[cm⁻¹,km/mol]": [[809, 33], [3121, 59], [3185, 18], [3200, 42], [3221, 27]], "atoms_Å": "Ru 0.000 0.000 0.000; C 0.785 1.494 -1.406; C -0.611 1.422 -1.591; C -1.224 0.166 -1.808; C -0.426 -0.995 -1.939; C 0.968 -0.907 -1.750; C 1.592 0.335 -1.487; H 1.240 2.442 -1.151; H -1.215 2.313 -1.488; H -2.300 0.097 -1.903; H -0.889 -1.959 -2.103; H 1.563 -1.810 -1.759; H 2.659 0.393 -1.327; C 0.395 -1.529 1.459; C -0.932 -1.028 1.606; C -1.055 0.370 1.804; C 0.163 1.111 1.833; H 0.500 -2.553 1.116; H 1.170 -1.221 2.154; H -1.814 -1.638 1.447; H -2.032 0.841 1.798; H 0.083 2.193 1.789; H 0.996 0.761 2.435"}}, {"species": "Ru(C4H6)", "name": "(butadiene)ruthenium", "formula": "C4H6Ru", "spin": "singlet", "spins_tried": ["singlet", "triplet", "quintet"], "electronic_energies_of_other_low_spins_over_this_one_kJ_per_mol": {"triplet": {"ωB97M-V": 42.1, "PBE0-D3(BJ)": 36.3, "r²SCAN-D4": 34.4, "ωB97M(2)": 61.2}}, "starts_relaxed": {"by the learned potential": 54, "by DFT, until clearly higher": 5}, "in_PBE0-D3(BJ)": {"bonds_to_the_centre": [{"ligand": "C4H6", "count": 1, "binds": "by 4 of its 4 possible donor atoms", "distances_Å": {"Ru–C": [2.037, 2.037, 2.056, 2.056]}, "sum_of_those_bonds'_orders": 2.8, "ligand's_intrinsic_charge_e": -0.29}], "centre's_charge_e": {"intrinsic": 0.29, "Bader": 0.37}, "dipole_moment_D": 2.16, "highest_filled_level_eV": -4.79, "orbital_gap_eV": 3.34, "zero_point_energy_kJ_per_mol": 228.6, "entropy_at_298_K_J_per_mol_K": 306, "strongest_harmonic_infrared_bands_[cm⁻¹,km/mol]": [[907, 24], [984, 36], [3081, 56], [3156, 18], [3167, 24]], "atoms_Å": "Ru 0.000 0.000 0.000; C -1.827 0.625 -0.706; C -1.265 1.583 0.202; C 0.064 2.035 -0.067; C 0.718 1.489 -1.222; H -1.828 0.804 -1.780; H -2.726 0.113 -0.364; H -1.730 1.841 1.149; H 0.584 2.626 0.680; H 1.794 1.645 -1.281; H 0.237 1.507 -2.199"}}, {"species": "C6H6", "name": "benzene", "formula": "C6H6", "smiles": "c1ccccc1", "spin": "singlet"}], "notes_on_the_results": {"doubts": ["ωB97M-V's reaction energy is 35 kJ/mol below CCSD(T)'s 336 (both electronic), so the main value is unsure.", "The reaction energy by ωB97M(2) lies 47 kJ/mol outside the range of ωB97M-V, PBE0-D3(BJ) and r²SCAN-D4. Either side may be wrong, as where one determinant describes a species badly."]}, "run_times": ["search over shapes, conformers and spins, with the learned potential OrbMol-v2, 3 runs (11 to 23 atoms): 19 to 183 s each on 4 vCPUs (AMD EPYC).", "PBE0-D3(BJ) relaxations and vibrations, in the DFT code (23 atoms): 579 s on 8 vCPUs (AMD EPYC).", "single points in four functionals, with PBE0's charges and bond orders, in the DFT code (23 atoms): 386 s on 8 vCPUs (AMD EPYC).", "PBE0-D3(BJ) relaxations and vibrations, in the DFT code, 2 runs (11 to 12 atoms): 37 to 573 s each on 4 vCPUs (AMD EPYC).", "single points in four functionals, with PBE0's charges and bond orders, in the DFT code, 3 runs (11 to 12 atoms): 59 to 638 s each on 4 vCPUs (AMD EPYC).", "PBE0 single points without and with spin–orbit coupling, in the DFT code (23 atoms): 39 s on 8 vCPUs (AMD EPYC).", "CCSD(T) in a triple-zeta basis, and MP2 in a quadruple-zeta one, in the DFT code (23 atoms): 33 s on one H200.", "PBE0 single points without and with spin–orbit coupling, in the DFT code, 2 runs (11 to 12 atoms): 6 to 27 s each on 4 vCPUs (AMD EPYC).", "CCSD(T) in a triple-zeta basis, and MP2 in a quadruple-zeta one, in the DFT code, 2 runs (11 to 12 atoms): 21 to 53 s each on 16 vCPUs (AMD EPYC).", "PBE0-D3(BJ) single points of the two unrelaxed fragments, in the DFT code (11 atoms): 25 s on 8 vCPUs (AMD EPYC)."]}